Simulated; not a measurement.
{"formula": "Cs2TaI2Br4", "space_group": "I4/mmm", "property": "effective masses", "method": {"name": "r²SCAN+rVV10 without spin–orbit coupling or phonons, as the bare bands' conductivity masses, averaged over each edge's carriers at 300 K", "program": "The DFT code and BoltzTraP2 26.3.1", "known_error": "Our tests don't cover masses that fail their checks, or that are from a gap under 0.1 eV."}, "notes": ["The remaining notes are on the crystal's structure and ground state.", "Without a U, the gap in r²SCAN+rVV10 of a compound with moments on an open d shell can be several times too narrow.", "The magnetic orders were compared without spin–orbit coupling, which is strong on Ta, and can change which is lowest.", "r²SCAN+rVV10 can choose the wrong magnetic order, or give one to a crystal that really has none."], "caution": "Some of these results are doubtful; see the notes after them.", "structure": {"cell": {"a": 7.782, "c": 10.993}, "sites": [["Cs", "4d", 0, 0.5, 0.25], ["Ta", "2a", 0, 0, 0], ["I", "4e", 0, 0, 0.2557], ["Br", "8h", 0.2331, 0.2331, 0]], "relaxed_in": "r²SCAN+rVV10", "starting_structure": "a calculated one from the Alexandria database"}, "values": {"electron_mass_mₑ": null, "hole_mass_mₑ": null}, "ground_state": {"method": "r²SCAN+rVV10", "program": "dft", "energy_above_hull_meV_per_atom": 3, "magnetic_order": "ferromagnetic", "kind_of_order_is_decided_in_this_method": false}, "notes_on_the_results": {"notes": ["Carrier masses, by BoltzTraP2 on the DFT code's bands in r²SCAN+rVV10 without spin–orbit coupling, whose gap is 0.09 eV. They are averaged over the carriers in all of a band edge's valleys at 300 K, with one relaxation time, and over magnetic domains. Below, k is in the reciprocal axes of the conventional cell. The figures in these notes are only a guide, and aren't given as values.", "Electrons, whose edge lies at Γ: 2.23 mₑ in the ab plane and 1.19 along c, with a harmonic mean of 1.73. Their density-of-states mass, that of one band with both spins which would hold as many carriers as all their valleys do, is 1.10 mₑ. At the edge's own wavevector, the next band of its spin lies 0.17 eV higher. Among the states within 0.1 eV of the edge, that vertical distance falls to about 0.05 eV. The other spin's edge lies about 0.40 eV higher.", "Holes, whose edge lies at the zone-boundary point k = (0, 0, 1): 1.56 mₑ in the ab plane and 1.21 along c, with a harmonic mean of 1.42. Their density-of-states mass, that of one band with both spins which would hold as many carriers as all their valleys do, is 0.88 mₑ. At the edge's own wavevector, the next band of its spin lies 2.58 eV lower. Among the states within 0.1 eV of the edge, that vertical distance falls to about 2.33 eV. The other spin's edge lies about 1.83 eV lower.", "With a gap under 0.1 eV the masses are unsure, since a slight error in the levels could close it, or change a light mass greatly.", "The remaining notes are on the crystal's structure and ground state.", "The magnetic order is undecided, since the lowest states are too close to rank with confidence. The spins lie 7.8 Å or more apart and hardly couple, so they would be paramagnetic at all but the lowest temperatures.", "A distortion to a lower symmetry strains the crystal by up to 0.2% and shifts atoms by up to 0.02 Å, which is averaged out in the structure that is given."]}, "run_times": {"this_property": ["r²SCAN+rVV10 single point with band energies, 5 runs (9 atoms, 5×5×5 k-mesh, spin-polarised): from 8 s (bands at 38 k-points) to 43 s (bands at 88 k-points) on 16 vCPUs, summing to 2.2 min.", "BoltzTraP2, band interpolation and Boltzmann transport (9 atoms, 4 bands, 276 irreducible k-points): 5 s on 4 vCPUs (AMD EPYC).", "Together these used 36 vCPU-minutes."]}}